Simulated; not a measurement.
{"material": "amorphous Ta₅₀La₃₀Nb₁₁Ti₉ oxide", "nominal_atomic_percent": {"La": 9.51, "Nb": 3.49, "O": 68.3, "Ta": 15.85, "Ti": 2.85}, "how_its_cells_were_made": "The learned potential PET-MAD-S 1.6 cooled 6 melts of about 99 atoms (starting temperature 4000 to 4400 K) at 88 to 96 K/ps, with its pressure corrected to DFT's, to 45% of their starting temperature, and then to 300 K in a few ps. VASP, in r²SCAN+rVV10 without spin, then relaxed each glass's atoms and volume at 0 K. Springs kept the hot anions from pairing. So fast a quench leaves more disorder than a real glass has, and the composition may really crystallise or unmix.", "cell": "Number 4 of 6. One cell's values scatter about the glass's.", "atoms_in_the_cell": {"La": 9, "Nb": 3, "O": 67, "Ta": 16, "Ti": 3}, "structure": {"method": "A learned potential's quench, last relaxed in r²SCAN+rVV10 by our DFT code.", "cubic_cell_side_angstrom": 11.088, "positions_angstrom": {"La": [[7.33, 10.71, 2.75], [0.07, 9.0, 5.53], [6.22, 4.93, 9.19], [10.6, 5.72, 10.18], [8.52, 4.66, 6.04], [4.73, 1.04, 0.03], [1.38, 1.92, 4.89], [2.49, 3.97, 1.67], [10.06, 10.74, 8.45]], "Nb": [[4.52, 4.37, 4.9], [2.97, 6.07, 9.68], [9.19, 1.32, 5.35]], "O": [[8.09, 9.73, 9.29], [3.39, 10.3, 10.06], [1.71, 7.15, 6.09], [4.37, 3.27, 6.42], [3.56, 6.1, 4.75], [10.23, 6.32, 1.42], [7.69, 7.93, 1.19], [5.63, 0.39, 6.67], [1.32, 6.14, 8.47], [7.72, 10.94, 5.17], [7.35, 8.72, 4.41], [3.86, 1.48, 8.85], [3.23, 0.79, 4.32], [1.1, 0.4, 9.48], [5.8, 3.97, 3.42], [10.26, 10.02, 10.83], [1.8, 3.91, 6.5], [3.76, 4.3, 8.91], [10.6, 0.16, 5.9], [9.54, 8.5, 7.24], [9.8, 4.18, 3.19], [6.77, 8.91, 7.27], [4.95, 8.51, 0.63], [3.61, 10.56, 1.7], [3.98, 6.69, 7.83], [8.3, 2.88, 1.39], [0.81, 2.7, 2.79], [2.89, 7.52, 2.02], [1.83, 5.28, 10.92], [9.4, 1.27, 3.38], [5.23, 7.99, 5.45], [6.69, 5.1, 0.78], [2.73, 8.82, 4.55], [6.91, 3.43, 7.63], [5.7, 6.83, 2.66], [8.58, 4.46, 9.88], [1.23, 5.47, 3.2], [7.49, 2.51, 5.25], [7.73, 6.2, 7.65], [7.37, 10.6, 0.48], [0.32, 7.76, 3.54], [3.68, 9.48, 7.21], [1.37, 3.03, 9.02], [6.71, 7.24, 9.89], [9.26, 7.61, 9.9], [4.52, 6.06, 10.74], [6.17, 5.52, 5.39], [10.66, 3.4, 0.35], [10.62, 5.9, 5.36], [2.3, 2.0, 0.35], [10.89, 1.03, 1.08], [0.85, 10.65, 3.43], [10.19, 2.84, 5.61], [10.3, 4.85, 7.75], [5.22, 10.2, 4.06], [2.22, 1.14, 7.06], [9.41, 9.62, 2.11], [9.82, 1.68, 9.69], [8.45, 1.17, 7.27], [6.75, 2.46, 10.35], [2.59, 7.85, 10.13], [8.43, 6.34, 3.93], [1.31, 9.31, 1.0], [4.65, 3.33, 0.86], [3.24, 3.56, 3.9], [1.13, 9.73, 7.64], [6.09, 1.51, 1.99]], "Ta": [[0.71, 1.98, 10.48], [8.57, 2.79, 10.58], [6.63, 7.0, 4.21], [6.22, 9.91, 5.78], [3.13, 9.04, 0.44], [2.16, 7.1, 3.62], [8.08, 7.92, 8.31], [0.0, 10.38, 1.78], [10.28, 6.0, 3.19], [6.29, 3.38, 1.74], [6.16, 7.0, 0.63], [3.58, 7.77, 6.4], [3.0, 2.88, 7.93], [0.69, 5.41, 6.82], [8.6, 9.24, 0.01], [2.54, 10.76, 8.27]], "Ti": [[3.45, 10.38, 3.57], [10.21, 2.63, 2.26], [6.81, 1.86, 6.81]]}}, "density": {"method": "The volume that VASP's r²SCAN+rVV10 gave after the learned potential's quench.", "known_error": "It was 4% from the measured density (root mean square) in 45 oxide glasses and dense films.", "g_per_cm3": 6.87}, "thermal_conductivity": {"method": "Calculated by the harmonic theory of Allen and Feldman, in r²SCAN+rVV10 without spin, by our plane-wave PAW DFT code. That relaxed the cell's atoms again at its volume, to 0.003 eV/Å, and found its force constants by perturbation theory, at 500 eV and Γ. They were interpolated to 4×4×4 wavevectors, with the long-ranged forces of the Born charges. A mode's diffusivity sums its couplings to the others by the heat flux, and we gave that sum's delta function a Gaussian's standard deviation of 1 meV, which is four spacings of the lower half of the modes. The modes have Bose–Einstein statistics, and the structure is frozen at every temperature. Anharmonicity, the long free paths of sound waves, any electrons' heat and a film's interfaces are left out.", "known_error": "It usually reads low, and it failed its check on films. For about 55 bulk oxide glasses at room temperature, it gave a median 0.8 of the measured value, and 0.65 to 1.1 for eight in ten. About a quarter of those were measured as diffusivities, which we multiplied by our own heat capacities. For 19 oxide and nitride films the median was 0.8 too, but that range was 0.5 to 1.6, and it predicted the changes between one laboratory's films no better than assuming none. In–Zn and In–Ga–Zn oxides read 0.45 to 0.75, and no oxide of Hf or Zr could be checked. Other temperatures are nearly unchecked, and the cold values can be much lower still, as Si₃N₄'s was at 100 K.", "cautions": ["Some of these results are doubtful; see the notes after them."], "at_300_k_w_per_m_k": 0.707, "along_x_y_and_z_at_300_k_w_per_m_k": [0.698, 0.703, 0.721], "by_temperature_w_per_m_k": {"100 K": 0.379, "150 K": 0.506, "200 K": 0.596, "250 K": 0.66, "300 K": 0.707, "400 K": 0.767, "500 K": 0.802, "600 K": 0.823}, "notes_on_the_results": {"cautions": ["In this cell, some interpolated modes away from Γ are imaginary, and are left out."]}}, "dielectric_response": {"method": "Perturbation theory in r²SCAN+rVV10 by our DFT code, on a shifted 2×2×2 mesh, with the ions' part from the harmonic modes at Γ. One soft mode can dominate that part in a cell.", "known_error": "These weren't themselves checked against measurements. In 356 oxide cells both constants were a median 2% above those of a method in VASP, whose static constant erred by about 25% against measured oxides. That one was 1.6 to 1.8 times too high for five of nine films with much La or Zr, and only 0.4 to 0.6 of the four highest measured constants, those of Nb₂O₅, SrTa₂O₆, LaLuO₃ and a bismuth borate.", "electronic_dielectric_constant": 4.4, "static_dielectric_constant": 28.9, "mean_born_charges_e": {"La": 4.46, "Nb": 6.19, "O": -2.52, "Ta": 6.01, "Ti": 4.64}}, "run_times": ["r²SCAN+rVV10 relaxation, perturbation theory with a field and Allen–Feldman sums in our DFT code (98 atoms): 597 s on 16 vCPUs (AMD EPYC)."]}